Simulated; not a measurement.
{"material": "ScP on AlGaN₂(000-1)", "family": "contacts to nitride semiconductors", "design": {"semiconductor": "AlGaN2", "face": "(000-1)", "contact": "ScP"}, "name": "ScP on AlGaN₂(000-1)", "semiconductor": "AlGaN2", "semiconductor_face": "(000-1)", "contact": "ScP", "contact_structure": "relaxed from COD 2310238", "contact_space_group": "Fm-3m", "spin": "none, so any magnetic order is left out", "terminating_element": null, "segregated_element": null, "method": "Periodic cells of alternating semiconductor and contact, each with two interfaces and its own orientation of the contact, which takes the strain. The learned potential PET-MAD chose each cell's endings and arrangement. Our DFT code then relaxed all but the semiconductor's middle in r²SCAN (PAW, 480 eV). A barrier joins r²SCAN's Fermi level to the bulk's HSE06 band edges through the electrostatic potential in that middle, with spin–orbit coupling in the valence edge. It is the named face's, and the interface energy is the mean of that face's and the opposite one's. The interface energy is against the bulk semiconductor and the strained contact, whose strain energy is the learned potential's, at the chemical potentials given, which are in the middle of any range that is left free, and against the pure element for any added atoms. That with no reservoir has each cell at the potentials that favour it least, of those that the two crystals allow with the difference between the two mixed elements held as given. A relaxation has settled once its forces are under 0.12 eV/Å and the next step promises under 0.03 eV, or once they are under 0.35 eV/Å and two steps have gained under 0.03 eV.", "check_against_measurements": {"summary": "This method failed its comparison with measurements on such contacts. Against published electron barriers of 13 contacts on GaN and AlN, it was 1.16 eV off (root mean square), though studies of n-type and p-type layers differ by more than that among themselves. Within one study, the difference between two contacts was 1.00 eV off, which is worse than the 0.42 eV of predicting none. AlGaN₂, BN, most compounds and interface energies are unchecked. That comparison came before the search was made to favour stoichiometric faces, and a rerun of most of its cases was still worse than predicting none. The calculated gaps of GaN and AlN are 3.15 and 5.61 eV, against a measured 3.43 (Liu et al., MRS Proceedings) and 6.02 (Physical Review B 82, 075208, 2010). So these values are this method's, and aren't known to be a real contact's.", "properties": {}}, "notes": ["with one cell, the barrier is that of the arrangement found, and another search could give a different one", "across this face the ordered alloy is a stack of pure planes, and each face is tried with only three of its four endings, so which parent compound's layer the contact meets, and a surplus of up to a plane, needn't be a preference", "on this polar face the barrier is rough, as the potential's slope in the semiconductor's middle is followed in a straight line to the face", "every interface is clean and at 0 K; the search lets the outer 3 to 4 Å of each crystal mix, which for a reactive metal can take up most or all of the contact, as that may be only 11 Å thick", "the search is short and can miss the lowest arrangement, and the barriers have no image lowering or band bending", "the k-mesh is shifted to leave out the zone's centre, so states at a band's very edge aren't sampled; a negative barrier means that the Fermi level lies in the band, and its size is rough", "VASP supplied the band edges' small steps from the k-mesh to the true extrema, and the spin–orbit shift", "the two mixed elements' chemical potentials differ as the energies of formation of AlN and GaN do, or as nearly as the contact allows", "in choosing the cells, any more or less N than a stoichiometric face has was priced at whichever end of the semiconductor's range of chemical potentials favours it least", "AlGaN₂ is an ordered crystal, which stands for the alloy with equal parts", "the search could add or remove outer atoms, so the element that meets the contact needn't be the one that usually ends this face"], "caution": "Some of these results are doubtful; see the notes after them.", "electron_barrier_eV": 0.6, "hole_barrier_eV": 3.58, "hse06_band_gap_eV": 4.18, "interface_energy_J_per_m2": 0.73, "interface_energy_with_no_reservoir_J_per_m2": 2.78, "values_are": "means over the cells", "cells_without_a_result": 0, "barrier_standard_error_eV": 0.27, "barrier_standard_error_is": "from the 0.27 eV by which such a contact's cells usually scatter", "chemical_potentials_against_the_elements_eV": {"Al": -2.6, "Ga": -0.65, "N": -0.65, "Sc": -1.71, "P": -1.71}, "cells": [{"contact_face": "(111)", "contact_strains_percent": [-3.4, -3.4], "area_angstrom2": 34.3, "formula": "Al15Ga16N34P12Sc16", "electron_barrier_eV": 0.6, "hole_barrier_eV": 3.58, "interface_energy_J_per_m2": 0.73, "rough_electron_barrier_at_the_opposite_face_eV": 2.17, "k_mesh": [6, 6, 1], "largest_force_eV_per_angstrom": 0.034, "relaxation_settled": true, "thickest_mixed_layer_angstrom": 0.9, "contact_atoms": 28, "contact_atoms_over_3.6_angstrom_from_the_semiconductors": 15, "structure_from_the_learned_potential": {"lattice_angstrom": [[6.291, 0.0, 0.0], [3.145, 5.448, 0.0], [-1.887, -2.776, 35.952]], "species": ["Sc", "Sc", "Sc", "P", "P", "P", "Sc", "Sc", "Sc", "N", "N", "Ga", "Ga", "N", "N", "N", "N", "Ga", "Ga", "Al", "Al", "Al", "Al", "N", "N", "N", "N", "Ga", "Ga", "Ga", "Ga", "N", "N", "N", "N", "Al", "Al", "Al", "Al", "N", "N", "N", "N", "Ga", "Ga", "Ga", "Ga", "N", "N", "N", "N", "Al", "Al", "Al", "Al", "N", "N", "N", "N", "Ga", "Ga", "Ga", "Ga", "N", "N", "N", "N", "Sc", "Al", "Al", "Al", "N", "N", "N", "N", "Sc", "Sc", "Sc", "P", "P", "P", "Sc", "Sc", "Sc", "P", "P", "P", "Sc", "Sc", "Sc", "P", "P", "P"], "cartesian_positions_angstrom": [[5.033, 2.766, -14.049], [1.815, 0.915, -14.047], [8.194, 4.535, -14.063], [3.947, 0.913, -12.705], [7.14, 2.84, -12.437], [3.971, 4.452, -12.374], [6.174, 0.986, -10.975], [2.991, 2.329, -10.795], [6.149, 4.908, -10.724], [1.666, 0.903, -9.937], [4.434, 0.986, -9.904], [1.605, 0.882, -8.028], [4.655, 0.903, -8.017], [1.553, 2.694, -7.292], [4.764, 2.711, -7.282], [6.277, 0.052, -7.308], [3.135, -0.037, -7.272], [3.156, 3.643, -7.488], [6.313, 3.622, -8.135], [-0.003, 0.044, -5.372], [7.836, 2.704, -5.369], [6.289, 5.436, -5.397], [4.756, 2.708, -5.366], [4.713, 0.906, -4.808], [6.296, 3.628, -4.799], [1.573, 0.905, -4.808], [3.147, 3.636, -4.88], [4.718, 0.908, -2.846], [6.291, 3.632, -2.846], [1.573, 0.908, -2.846], [3.145, 3.632, -2.846], [0.0, 0.0, -2.178], [7.864, 2.724, -2.178], [6.291, 5.448, -2.178], [4.718, 2.724, -2.178], [0.0, 0.0, -0.286], [7.864, 2.724, -0.286], [6.291, 5.448, -0.286], [4.718, 2.724, -0.286], [4.718, 0.908, 0.286], [6.291, 3.632, 0.286], [1.573, 0.908, 0.286], [3.145, 3.632, 0.286], [4.718, 0.908, 2.252], [6.291, 3.632, 2.252], [1.573, 0.908, 2.252], [3.145, 3.632, 2.252], [0.0, 0.0, 2.919], [7.864, 2.724, 2.919], [6.291, 5.448, 2.919], [4.718, 2.724, 2.919], [0.0, -0.003, 4.795], [7.868, 2.726, 4.794], [6.292, 5.449, 4.814], [4.717, 2.727, 4.795], [4.731, 0.917, 5.386], [6.292, 3.617, 5.385], [1.559, 0.915, 5.385], [3.145, 3.631, 5.427], [6.294, 3.601, 7.315], [1.542, 0.923, 7.315], [4.746, 0.929, 7.316], [3.144, 3.632, 7.386], [3.145, 0.002, 7.848], [6.285, 0.008, 8.087], [4.729, 2.727, 8.09], [7.856, 2.716, 8.092], [3.149, 0.004, 9.845], [3.136, 5.436, 9.976], [4.717, 2.74, 9.979], [1.58, 2.718, 9.982], [3.142, 3.629, 10.564], [4.797, 0.978, 10.738], [1.474, 0.934, 10.745], [6.312, 3.536, 10.758], [6.275, 1.794, 12.237], [6.259, 5.401, 12.564], [3.122, 3.594, 12.677], [8.37, 5.452, 13.972], [5.245, 3.569, 13.983], [2.037, 1.764, 13.982], [4.17, 5.401, 15.62], [7.324, 3.6, 15.618], [4.162, 1.778, 15.622], [3.117, 3.593, 17.15], [6.266, 5.409, 17.145], [6.268, 1.778, 17.135], [2.072, 1.773, 18.754], [5.215, 3.591, 18.736], [8.367, 5.416, 18.751], [4.172, 5.394, 20.292], [4.17, 1.788, 20.294], [7.31, 3.599, 20.287]]}, "structure_relaxed_in_r2scan": {"lattice_angstrom": [[6.291, 0.0, 0.0], [3.145, 5.448, 0.0], [-1.957, -2.781, 35.975]], "species": ["Sc", "Sc", "Sc", "P", "P", "P", "Sc", "Sc", "Sc", "N", "N", "Ga", "Ga", "N", "N", "N", "N", "Ga", "Ga", "Al", "Al", "Al", "Al", "N", "N", "N", "N", "Ga", "Ga", "Ga", "Ga", "N", "N", "N", "N", "Al", "Al", "Al", "Al", "N", "N", "N", "N", "Ga", "Ga", "Ga", "Ga", "N", "N", "N", "N", "Al", "Al", "Al", "Al", "N", "N", "N", "N", "Ga", "Ga", "Ga", "Ga", "N", "N", "N", "N", "Sc", "Al", "Al", "Al", "N", "N", "N", "N", "Sc", "Sc", "Sc", "P", "P", "P", "Sc", "Sc", "Sc", "P", "P", "P", "Sc", "Sc", "Sc", "P", "P", "P"], "cartesian_positions_angstrom": [[5.117, 2.768, -14.08], [1.898, 0.929, -14.088], [8.268, 4.545, -14.093], [4.024, 0.916, -12.724], [7.234, 2.844, -12.478], [4.043, 4.451, -12.401], [6.254, 1.003, -11.001], [3.092, 2.3, -10.819], [6.202, 4.896, -10.748], [1.729, 0.918, -9.949], [4.515, 0.935, -9.912], [1.624, 0.89, -8.043], [4.66, 0.896, -8.024], [1.546, 2.702, -7.287], [4.744, 2.705, -7.265], [6.29, 0.049, -7.302], [3.139, -0.018, -7.255], [3.147, 3.642, -7.521], [6.281, 3.631, -8.194], [-0.002, 0.041, -5.385], [7.83, 2.708, -5.387], [6.287, 5.439, -5.408], [4.747, 2.71, -5.378], [4.716, 0.906, -4.79], [6.291, 3.63, -4.783], [1.571, 0.908, -4.79], [3.142, 3.639, -4.844], [4.718, 0.908, -2.846], [6.291, 3.632, -2.846], [1.573, 0.908, -2.846], [3.145, 3.632, -2.846], [0.0, 0.0, -2.178], [7.864, 2.724, -2.178], [6.291, 5.448, -2.178], [4.718, 2.724, -2.178], [0.0, 0.0, -0.286], [7.864, 2.724, -0.286], [6.291, 5.448, -0.286], [4.718, 2.724, -0.286], [4.718, 0.908, 0.286], [6.291, 3.632, 0.286], [1.573, 0.908, 0.286], [3.145, 3.632, 0.286], [4.718, 0.908, 2.252], [6.291, 3.632, 2.252], [1.573, 0.908, 2.252], [3.145, 3.632, 2.252], [0.0, 0.0, 2.919], [7.864, 2.724, 2.919], [6.291, 5.448, 2.919], [4.718, 2.724, 2.919], [-0.0, -0.003, 4.802], [7.866, 2.724, 4.801], [6.291, 5.448, 4.822], [4.716, 2.726, 4.801], [4.731, 0.917, 5.379], [6.292, 3.618, 5.379], [1.56, 0.914, 5.379], [3.145, 3.632, 5.419], [6.296, 3.6, 7.326], [1.542, 0.92, 7.327], [4.746, 0.929, 7.326], [3.145, 3.631, 7.397], [3.147, 0.001, 7.835], [6.285, 0.007, 8.071], [4.73, 2.726, 8.072], [7.858, 2.714, 8.073], [3.152, 0.004, 9.862], [3.137, 5.441, 9.992], [4.724, 2.737, 9.994], [1.577, 2.712, 9.995], [3.144, 3.628, 10.529], [4.792, 0.974, 10.71], [1.484, 0.929, 10.714], [6.315, 3.546, 10.722], [6.275, 1.794, 12.32], [6.258, 5.404, 12.603], [3.118, 3.599, 12.669], [8.376, 5.45, 13.974], [5.236, 3.568, 13.983], [2.041, 1.778, 13.983], [4.171, 5.404, 15.621], [7.322, 3.607, 15.62], [4.158, 1.783, 15.622], [3.119, 3.597, 17.151], [6.269, 5.413, 17.143], [6.269, 1.781, 17.129], [2.074, 1.776, 18.742], [5.218, 3.595, 18.721], [8.37, 5.419, 18.738], [4.181, 5.397, 20.288], [4.176, 1.791, 20.292], [7.315, 3.601, 20.284]]}}], "notes_on_the_results": {"notes": ["in cell 1 one or more of the contact's atoms have at least four N neighbours, as in their nitride, which the mixed layer's thickness can miss; the barrier is that of this reacted interface", "in cell 1 the two interfaces together hold much more N than the semiconductor's formula gives, as the search could add and remove atoms; a real contact with less N to draw on could have another barrier", "the search could add or remove atoms at the chemical potentials given, as if from a reservoir, and the interface energy includes what that gained; had the two crystals been their only source, with pure elements left over or the alloy's proportions shifted, the same cells would give 2.78 J/m², or less if those elements reacted in turn"]}, "run_times": ["structure search with the learned potential PET-MAD, 2 runs (93 to 126 atoms): 301 to 873 s each on 16 vCPUs (AMD EPYC, Intel Xeon).", "r²SCAN relaxation in our DFT code (93 atoms): 315 s on 16 vCPUs (Intel Xeon).", "r²SCAN single point in our DFT code (93 atoms): 389 s on 16 vCPUs (Intel Xeon)."]}